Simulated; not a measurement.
{"formula": "TiAlSi", "space_group": "Cmcm", "property": "electric field gradients and quadrupole couplings", "method": {"name": "r²SCAN", "program": "dft", "known_error": "In our tests on 74 crystals, 83 quadrupole couplings of various elements lay typically 10% from the measured ones, and within 25% four times in five, though small ones can be far off."}, "notes": ["The gradients are for atoms at rest. Vzz is the tensor's principal value of largest size. A coupling is the size of eQVzz/h, for the isotope's tabulated quadrupole moment Q (Stone, IAEA, INDC(NDS)-0833, 2021)."], "caution": "Some of these results are doubtful; see the notes after them.", "values": {"sites": {"Ti": {"Vzz_1e21_V_per_m2": -3.0, "asymmetry": 0.68, "isotope": "49Ti", "quadrupole_coupling_size_MHz": 17.9, "highest_NQR_line_MHz": 3.65}, "Al": {"Vzz_1e21_V_per_m2": 0.78, "asymmetry": 0.12, "Vzz_axis": "along b", "isotope": "27Al", "quadrupole_coupling_size_MHz": 2.75, "highest_NQR_line_MHz": 0.822}, "Si": {"Vzz_1e21_V_per_m2": 4.02, "asymmetry": 0.72}}}, "structure": {"cell": {"a": 3.724, "b": 13.15, "c": 3.644}, "sites": [["Ti", "4c", 0, 0.0874, 0.25], ["Al", "4c", 0, 0.7499, 0.25], ["Si", "4c", 0, 0.4312, 0.25]], "relaxed_in": "r²SCAN", "starting_structure": "a calculated one from the Alexandria database"}, "ground_state": {"method": "r²SCAN", "program": "dft", "energy_above_hull_meV_per_atom": 55, "magnetic_order": "none"}, "notes_on_the_results": {"notes": ["By Löwdin's projections, Al's p orbital along the axis of Vzz holds 0.78 electrons, and the two across it 0.74 each on average. These counts move charge from anions to cations, so they compare only between sites with like neighbours, and to about 0.03 electron. In our tests an imbalance of under 0.2 electron followed the gradient poorly.", "At Ti and Si, a coarser mesh of k-points may change the gradient by up to a quarter, or by 0.04 × 10²¹ V/m² where it is small."]}, "run_times": {"this_property": ["r²SCAN single point with electric field gradients, 2 runs (6 atoms): 6 s (2,240 k-points) and 8 s (4,608 k-points) on 16 vCPUs (AMD EPYC).", "r²SCAN single point (6 atoms, 1,080 k-points): 13 s on 4 vCPUs (AMD EPYC).", "Together these used 4.6 vCPU-minutes."]}}